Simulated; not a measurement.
{"formula": "La3NiIr2Sn3", "space_group": "P-62m", "property": "Mössbauer parameters", "of": {"nucleus": "193Ir"}, "method": {"name": "r²SCAN", "program": "dft", "known_error": "These runs use's own PAW data, which differ from the ground state's."}, "notes": ["Spin–orbit coupling is left out, which can move the gradients at and beside Ir and Sn. In our tests it moved some heavy elements' by next to nothing, and Bi's in Bi₂Se₃ by over half."], "values": {"sites": {"Ir": {"isomer_shift_mm_per_s": 1.05, "quadrupole_splitting_mm_per_s": 6.27, "Vzz_1e21_V_per_m2": 40.7, "asymmetry": 0, "Vzz_axis": "along c"}}}, "structure": {"cell": {"a": 7.545, "c": 4.144}, "sites": [["La", "3f", 0.4177, 0, 0], ["Ni", "1a", 0, 0, 0], ["Ir", "2d", "1/3", "2/3", 0.5], ["Sn", "3g", 0.7583, 0, 0.5]], "relaxed_in": "r²SCAN", "starting_structure": "a calculated one from the Open Quantum Materials Database"}, "ground_state": {"method": "r²SCAN", "program": "dft", "energy_above_hull_meV_per_atom": 2, "magnetic_order": "none"}, "notes_on_the_results": {"notes": ["The parameters are for atoms at rest. Velocities are for the γ ray of 73 keV. The splitting has the sign of eQVzz, for the ground level's tabulated quadrupole moment Q of +751 mb (Stone, IAEA, INDC(NDS)-0833, 2021).", "By Löwdin's projections in the DFT code, Ir's d orbitals hold 8.16 electrons, and dxy + dx²−y² − (dxz + dyz)/2 − dz² is −0.01, with z along the axis of Vzz. These counts move charge from anions to cations, so they compare only between sites with like neighbours, and to about 0.03 electron. A positive imbalance makes Vzz more positive, but uneven p orbitals, which aren't counted, often outweigh it.", "The isomer shift is against Ir metal, from the density at the nucleus by a straight line that is fitted to the measured shifts of 7 sites. So few sites make the known error itself unsure, and five of them are complex ions, which we calculated in salts of our own choice."]}, "run_times": {"this_property": ["r²SCAN single point with electric field gradients (9 atoms, 2,420 k-points): 3.6 min on 4 vCPUs (Intel Xeon).", "r²SCAN single point with electric field gradients on a coarser k-mesh as a check (9 atoms, 1,215 k-points): 1.8 min on 4 vCPUs (Intel Xeon).", "r²SCAN single point (9 atoms, 588 k-points): 41 s on 4 vCPUs (AMD EPYC).", "Together these used 24 vCPU-minutes."]}}